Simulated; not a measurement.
{"formula": "BaYAgSe2S", "space_group": "Cmcm", "property": "spin–orbit splittings at the band edges", "method": {"name": "r²SCAN with spin–orbit coupling", "program": "dft", "known_error": "In our tests on 11 semiconductors with no atom heavier than tellurium, r²SCAN's split-off energies were typically 5% under the measured ones (in Carrier and Wei, arXiv:cond-mat/0403409), while its gaps are usually too narrow, and its spin splittings have had only one test against measurement (Sakano et al., arXiv:1205.3005)."}, "notes": ["The bands, and so the gap, were made self-consistent with spin–orbit coupling, with no atom moved.", "The crystal has an inversion, which with time reversal keeps every level twofold, so no band's spins are split.", "Coordinates of k are in the reciprocal axes of the conventional cell.", "The remaining notes are on the crystal's structure and ground state.", "r²SCAN+rVV10 puts Cu's and Ag's filled d levels too high, so such a compound's gap is typically 0.6 to 1.1 eV too narrow, and can close."], "values": {"r²SCAN_gap_without_the_coupling_eV": 1.69, "r²SCAN_gap_with_the_coupling_eV": 1.64, "valence_top_at": "Γ", "conduction_bottom_at": "zone-boundary point k = (0, 1, 0)", "valence_split_off_energy_eV": 0.2, "valence_spin_splitting_meV": 0, "valence_spin_splitting_coefficient_α_eV_Å": 0, "conduction_spin_splitting_meV": 0, "conduction_spin_splitting_coefficient_α_eV_Å": 0}, "structure": {"cell": {"a": 4.218, "b": 13.945, "c": 10.44}, "sites": [["Ag", "4c", 0, 0.4714, 0.25], ["Ba", "4c", 0, 0.7413, 0.25], ["Y", "4a", 0, 0, 0], ["Se", "8f", 0, 0.361, 0.0488], ["S", "4c", 0, 0.0733, 0.25]], "relaxed_in": "r²SCAN+rVV10", "starting_structure": "a calculated one from the Open Quantum Materials Database"}, "ground_state": {"method": "r²SCAN+rVV10", "program": "dft", "energy_above_hull_meV_per_atom": 0, "magnetic_order": "none"}, "notes_on_the_results": {"notes": ["Without the coupling, the valence edge at Γ has three levels within 127 meV. With it, the second pair of levels there lies 98 meV lower than the first, and the third 268 meV lower. That fits one threefold level which the crystal field has split, with a split-off energy of 199 meV, though the levels' orbitals weren't examined.", "Without the coupling, the conduction edge isn't a threefold level that lies clear of the other bands, so it gets no split-off energy."]}, "run_times": {"this_property": ["r²SCAN single point, 2 runs (12 atoms): 11 s (48 k-points) and 18 s (144 k-points) on 4 vCPUs (AMD EPYC).", "r²SCAN single point with band energies, 2 runs (12 atoms, 48 k-points): 13 s (bands at 8 k-points) and 21 s (bands at 52 k-points) on 4 vCPUs (AMD EPYC).", "r²SCAN+SOC single point with band energies (12 atoms, 48 k-points, with a search for the band edges over many further k-points): 19 s on 16 vCPUs (AMD EPYC).", "Together these used 9.3 vCPU-minutes."]}}